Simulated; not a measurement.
{"formula": "Sr2SeAt2", "space_group": "P-3m1", "property": "effective masses", "method": {"name": "r²SCAN+rVV10 without spin–orbit coupling or phonons, as the bare bands' conductivity masses, averaged over each edge's carriers at 300 K", "program": "The DFT code and BoltzTraP2 26.3.1", "known_error": "Without spin–orbit coupling, masses in compounds of Tl, Pb, Bi, Po or At can be far off, and in our tests on two lead chalcogenides were about four times the measured ones or more."}, "notes": ["A carrier's mass is the harmonic mean over directions.", "The distance to the next band is the least at one k-point, among the states within 0.1 eV of the edge.", "Spin–orbit coupling on its heavy atoms can change the masses markedly.", "Spin–orbit coupling splits a degenerate valence top, and can make the holes' density-of-states mass lighter.", "The remaining notes are on the crystal's structure and ground state.", "Nearly all the compounds of At from which the hull is built are copies of like elements' compounds, so a missing competing phase is likelier than usual.", "Spin–orbit coupling, left out unless a result names it, is strong in At. In our r²SCAN tests it raised four astatides' formation energies by 0.2 eV per At atom, lowered KAtF₄'s by as much, and narrowed the astatides' gaps by up to 0.9 eV.", "The gap in r²SCAN+rVV10 is typically 20 to 30% too narrow, by our tests.", "With spin–orbit coupling a gap in r²SCAN+rVV10 is usually too narrow, so it needn't be nearer the real one than the gap without."], "structure": {"cell": {"a": 4.58, "c": 11.039}, "sites": [["Sr", "2d", "1/3", "2/3", 0.1585], ["Se", "1a", 0, 0, 0], ["At", "2d", "1/3", "2/3", 0.6571]], "relaxed_in": "r²SCAN+rVV10", "starting_structure": "a guess, made by putting other elements into another crystal's structure, with its cell estimated from like compounds, by learned potentials and a fit to DFT's volumes"}, "values": {"electron_mass_mₑ": 0.58, "electron_masses_by_direction_mₑ": {"in the ab plane": 0.47, "along c": 1.0}, "electron_density_of_states_mass_mₑ": 1.4, "effective_density_of_conduction_states_at_300_K_per_cm3": 4.3e+19, "conduction_bottom_at": "M", "distance_to_the_next_conduction_band_eV": 1.74, "hole_mass_mₑ": 1.3, "hole_masses_by_direction_mₑ": {"in the ab plane": 1.2, "along c": 1.4}, "hole_density_of_states_mass_mₑ": 2.1, "effective_density_of_valence_states_at_300_K_per_cm3": 7.6e+19, "valence_top_at": "Γ", "distance_to_the_next_valence_band_eV": 0.0}, "ground_state": {"method": "r²SCAN+rVV10", "program": "dft", "energy_above_hull_meV_per_atom": 20, "magnetic_order": "none"}, "notes_on_the_results": {"notes": ["Two bands meet at the valence top, to within 5 meV."]}, "run_times": {"this_property": ["r²SCAN+rVV10 single point with band energies, 2 runs (5 atoms, 50 k-points): 19 s (bands at 31 k-points) and 37 s (bands at 152 k-points) on 4 vCPUs (Intel Xeon).", "r²SCAN+rVV10 single point with band energies, 4 runs (5 atoms, 50 k-points): from 13 s (bands at 181 k-points) to 18 s (bands at 320 k-points) on 16 vCPUs (Intel Xeon), summing to 62 s.", "BoltzTraP2, band interpolation and Boltzmann transport (5 atoms, 6 bands, 579 irreducible k-points): 14 s on 4 vCPUs (AMD EPYC).", "Together these used 21 vCPU-minutes."]}}